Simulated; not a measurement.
{"formula": "Ce2Pd2Pb", "space_group": "P4/mbm", "property": "a calculation that gave no result", "of": {"calculation": "a vacancy", "settings": {"element": "Ce"}}, "method": {"name": "a vacancy, for the crystal as relaxed in r²SCAN", "program": "dft"}, "notes": ["The remaining notes are on the crystal's structure and ground state.", "r²SCAN leaves the 4f electron of trivalent Ce at the Fermi level, which can make an insulator a metal. A partly filled 4f shell has several states in r²SCAN, and a calculation can end in one that is up to 0.1 eV per atom above the lowest.", "r²SCAN can give a metal moments that are too large, or that the real one lacks, and can choose the wrong order."], "structure": {"cell": {"a": 7.956, "c": 3.85}, "sites": [["Ce", "4g", 0.1788, 0.6788, 0], ["Pd", "4h", 0.3759, 0.8759, 0.5], ["Pb", "2b", 0, 0, 0.5]], "relaxed_in": "r²SCAN", "starting_structure": "a measured one from the Crystallography Open Database"}, "ground_state": {"method": "r²SCAN", "program": "dft", "energy_above_hull_meV_per_atom": 0, "magnetic_order": "antiferromagnetic"}, "notes_on_the_results": {"notes": ["The calculation didn't finish."]}, "run_times": {"this_calculation": ["The learned potential PET-OMat, relaxations of a supercell with a vacancy (79 atoms, 6 defect positions): 83 s on 16 vCPUs (AMD EPYC).", "r²SCAN relaxation in a fixed cell, with its SCF unconverged, 6 runs (79 atoms, 8 k-points, spin-polarised): 69 min to 3.0 h each on 16 vCPUs, summing to 12 h.", "r²SCAN relaxation in a fixed cell, out of memory, 4 runs (79 atoms, 8 k-points, spin-polarised): 2 to 3 s each on 32 vCPUs (AMD EPYC), summing to 9 s.", "r²SCAN relaxation in a fixed cell, unfinished, 2 runs (79 atoms, 8 k-points, spin-polarised): 5.0 h each on 16 vCPUs (Intel Xeon).", "r²SCAN relaxation in a fixed cell, 2 runs (79 atoms, 8 k-points, spin-polarised): 49 min (8 steps) and 58 min (6 steps) on 16 vCPUs (Intel Xeon).", "r²SCAN single point, with its SCF unconverged, 3 runs (40 atoms, spin-polarised): from 1.9 h (144 k-points) to 3.6 h (16 k-points) on 16 vCPUs (Intel Xeon), summing to 7.7 h.", "r²SCAN single point, out of memory (40 atoms, 144 k-points, spin-polarised): 3 s on 32 vCPUs (Intel Xeon).", "r²SCAN single point (40 atoms, 16 k-points, spin-polarised): 20 min on 32 vCPUs (AMD EPYC).", "Together these used 522 vCPU-hours."]}}